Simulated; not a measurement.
{"formula": "PdB2O4", "space_group": "I-42d", "property": "point defect", "of": {"defect": "N on O's site", "site": ["O", "16e", 0.0698, 0.6625, 0.248]}, "method": {"name": "HSE06 supercell at one k-point, with the atoms held where r²SCAN left them after a search in PBEsol, and corrected for its size", "program": "VASP 6.6.1, with our DFT code for the band gap and the permittivities, our DFT code for the search for higher spins, and pydefect 0.10.1 for the correction"}, "notes": ["Only the nearest neighbours are listed, so longer bonds may be left out.", "In such a compound of Pd, HSE06's gap may be too wide as well as too narrow, and the levels' depths err with it.", "The remaining notes are on the crystal's structure and ground state.", "In our tests on compounds of Rh, Ir, Pd, Pt or Au with oxygen or a halogen, the gap in r²SCAN was typically 30 to 50% narrower than HSE06's, which may itself be too wide."], "caution": "Some of these results are doubtful; see the notes after them.", "structure": {"cell": {"a": 11.685, "c": 5.709}, "sites": [["Pd", "4a", 0, 0, 0], ["Pd", "8d", 0.4196, 0.25, 0.125], ["B", "8d", 0.9992, 0.25, 0.125], ["B", "16e", 0.1483, 0.6846, 0.4465], ["O", "8d", 0.2487, 0.25, 0.125], ["O", "8d", 0.5893, 0.25, 0.125], ["O", "16e", 0.0698, 0.6625, 0.248], ["O", "16e", 0.0736, 0.1872, 0.2913]], "relaxed_in": "r²SCAN", "starting_structure": "a measured one from the Crystallography Open Database"}, "values": {"host_band_gap_eV": 2.92, "stable_charges": null, "transition_levels": [{"charges": "0/-1", "above_valence_band_eV": 2.28, "below_conduction_band_eV": 0.64}]}, "ground_state": {"method": "r²SCAN", "program": "our DFT code", "energy_above_hull_meV_per_atom": 0, "magnetic_order": "none"}, "notes_on_the_results": {"notes": ["Charges from +1 to −1 were calculated, in a supercell of 126 atoms whose images lie 11.7 Å apart. There, at one mean-value k-point, away from Γ, VASP relaxed eleven defect structures with PBEsol, and then, with r²SCAN, the best at each charge that the defect held. A relaxation stops, often at its first step in the second functional, once it is predicted to gain under 4 meV more in the first or 8 meV in the second, and that gain is counted. One that runs out of steps may have up to 50 meV left. The size correction (after Kumagai and Oba) uses a static permittivity of 6.3 to 6.5 by axis. Of three sites it is on the one that is lowest at a charge of −1, by 0.22 and 0.25 eV in PBEsol. Its other charges were started only there, and on another site its levels may differ. Of the four sites that O has, only three were calculated.", "VASP then ran HSE06 on three of the defect's structures and on the perfect cell, with the atoms held. Those are the states that were stable in r²SCAN or might become so, and the hybrid hasn't tested any other charge. The valence-band top is the perfect cell's highest level, moved by r²SCAN's step from its k-point to the true top, and the gap of 2.9 eV is HSE06's by our DFT code.", "The level (0/−1) lies 2.28 eV above the valence-band top and 0.64 eV below the conduction-band bottom.", "At a charge of −1, it has 2 B at 1.47 Å and 1 Pd at 1.98 Å, where O had 2 B at 1.48 Å and 1 Pd at 2.07 Å. At a charge of 0, with one unpaired electron and 66% of the atoms' spin on one N, it has 2 B at 1.53 Å and 1 Pd at 1.93 Å, where O had 2 B at 1.48 Å and 1 Pd at 2.07 Å.", "Where a closed shell's last filled and first empty orbitals lay close in energy and were at least partly localised, our DFT code relaxed it in r²SCAN both without spin and as a triplet. For the charge of +1, where they lay 0.04 eV apart, the triplet puts a hole into the valence band, and so isn't counted as a state of the defect; its total energy is 0.30 eV lower than the closed shell's. With the true, wider gap the defect might hold such a triplet, so the spin at +1 is unsure in r²SCAN. For the charge of −1, where they lay 0.38 eV apart, the triplet puts an electron into the conduction band, and so isn't counted as a state of the defect; its total energy is 0.37 eV higher than the closed shell's. Our DFT code then ran HSE06 on both spins, each held at its own structure in r²SCAN. In HSE06 the triplet at +1 puts a carrier into a band. At the closed shell's structure instead, the triplet puts a carrier into a band. In HSE06 the triplet at −1 puts a carrier into a band. At the closed shell's structure instead, the triplet lies 1.23 eV higher than the closed shell. No state with opposed spins and no net moment was sought.", "Not every starting structure settled in the search for a distortion that traps a hole at a charge of −1, so a lower state at a charge of 0 may have been missed.", "With two or more holes, this defect may have a lower structure than the search found, since the atoms around it can then bond or move in more ways than were tried. So the values that this is likeliest to change aren't given, and the others are for the structures that were found."], "on_the_method": {"known_error": "Only two deep acceptors' levels were checked, which were 0.06 and 0.13 eV deeper than measured."}}, "run_times": {"this_property": ["Our DFT code, r²SCAN single point (42 atoms, 24 k-points): 22 s on 4 vCPUs (Intel Xeon).", "Our DFT code, HSE06 single point with band energies (42 atoms, 45 k-points, bands at 2 k-points): 4.4 min on 16 vCPUs (Intel Xeon).", "Our DFT code, r²SCAN single point with band energies (42 atoms, 45 k-points, bands at 4 k-points): 27 s on 4 vCPUs (Intel Xeon).", "Our DFT code, r²SCAN DFPT Γ-point phonons, permittivity and Born charges with their ground state (42 atoms, 81 k-points, further k-points of its own for the field's response): 5.7 min on 16 vCPUs (AMD EPYC).", "pydefect, finite-size charge corrections, 19 runs: 2 to 4 s each on 4 vCPUs, summing to 44 s.", "Our DFT code, r²SCAN relaxation of a supercell's atoms, to compare its spins, 4 runs (126 atoms, 1 k-point): from 72 s (3 steps) to 7.4 min (spin-polarised, 5 steps) on 4 vCPUs (Intel Xeon), summing to 14 min.", "Our DFT code, HSE06 single point of a supercell, to compare its spins, 6 runs (126 atoms, 1 k-point): from 2.8 min to 26 min (spin-polarised) on 4 vCPUs (Intel Xeon), summing to 72 min.", "Its runs, timed or not, include those on the perfect crystal, and the semilocal search for the defect's structures."]}}